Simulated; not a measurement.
{"formula": "Sn2BiSb2", "space_group": "R-3m", "property": "relaxed structure and formation energy", "method": {"name": "r²SCAN+rVV10", "program": "dft"}, "notes": ["A learned potential took the relaxation's first steps, and DFT finished it. No distortion of lower symmetry was looked for, except any that an order of spins or orbitals brings, so the crystal may be unstable against one.", "The hull is built from a list of measured and predicted phases of these elements, in the same method. Most of those were relaxed by a learned potential and then loosely by DFT, which in a few left the potential's cell as it was.", "Without spin–orbit coupling, which lowers free atoms of Tl, Pb, Bi and Po, the cohesive energy is too high.", "The states at the Fermi level are averaged over about 0.1 eV.", "Our list of phases has no other structure of this formula, so none was compared."], "values": {"formation_energy_eV_per_atom": 0.033, "energy_above_hull_meV_per_atom": null, "cohesive_energy_eV_per_atom": 2.98, "band_gap_eV": 0.0, "states_at_fermi_level_per_eV_per_atom": 0.45, "unenhanced_sommerfeld_coefficient_mJ_per_K2_per_mol_of_atoms": 1.07, "density_g_per_cm3": 7.72, "volume_Å3_per_atom": 29.67, "magnetic_order": "none", "formation_energy_with_spin_orbit_eV_per_atom": 0.036, "band_gap_with_spin_orbit_eV": 0.0, "states_at_fermi_level_with_spin_orbit_per_eV_per_atom": 0.42, "dimensions_of_bonding": 3, "is_polar": false, "nearest_neighbours_Å": {"Sn–Sb": 3.01, "Bi–Sb": 3.17}, "neighbours": {"Sn": "3 Sb at 3.01 Å and 3 Sn at 3.13 Å", "Bi": "6 Sb at 3.17 Å [octahedron, angles 86 to 94°]", "Sb": "3 Sn at 3.01 Å and 3 Bi at 3.17 Å"}, "lowest_mixture_of_other_formulas": null, "energy_above_that_mixture_meV_per_atom": null}, "structure": {"cell": {"a": 4.332, "c": 27.386}, "sites": [["Sn", "6c", 0, 0, 0.2009], ["Bi", "3a", 0, 0, 0], ["Sb", "6c", 0, 0, 0.4044]], "relaxed_in": "r²SCAN+rVV10", "before_relaxation": {"source": "a calculated one from the Alexandria database", "space_group": "R-3m", "cell": {"a": 4.37, "c": 28.011}, "sites": [["Sn", "6c", 0, 0, 0.2019], ["Bi", "3a", 0, 0, 0], ["Sb", "6c", 0, 0, 0.4039]]}}, "notes_on_the_results": {"notes": ["The values with spin–orbit coupling rest on a further run, with no atom moved. All the others leave it out. The coupling's change in the states at the Fermi level is only rough, above all near a band's edge, since its tetrahedra aren't corrected for the bands' curvature.", "The formation energy is relative to grey Sn, rhombohedral Bi and rhombohedral Sb.", "No lower state came from starting with parallel or opposed spins."], "on_the_method": {"known_error": "On compounds with a large volume per atom in our tests, it missed measured formation enthalpies by 0.06 eV per atom and volumes by 1.7% on average. Its competing phases and elements may have used any of our builds. Put on one zero, their energies agreed within 0.13 meV per atom in nine of ten, but about one magnetic run in fifty ended in another state."}}, "run_times": {"relaxation_and_ground_state": ["The learned potential PET-MAD, first guess at the structure, which DFT may not use (5 atoms): 10 s on 4 vCPUs (AMD EPYC).", "r²SCAN+rVV10 single point, 6 runs: from 7 s (5 atoms, 64 k-points, spin-polarised) to 15 s (5 atoms, 722 k-points) on 4 vCPUs (AMD EPYC), summing to 62 s.", "r²SCAN+rVV10 single point, 2 runs (10 atoms, 128 k-points, spin-polarised, light settings): 8 to 10 s each on 16 vCPUs (AMD EPYC).", "r²SCAN+rVV10 relaxation, 2 runs (5 atoms): 6 s (722 k-points, 6 steps) and 7 s (338 k-points, 5 steps) on 16 vCPUs (AMD EPYC).", "r²SCAN+rVV10 single point with band energies (5 atoms, 392 k-points, bands at 156 k-points): 18 s on 4 vCPUs (AMD EPYC).", "r²SCAN+rVV10 single point with density of states (5 atoms, 196 k-points, 1,568-point k-mesh for the density of states): 10 s on 4 vCPUs (AMD EPYC).", "r²SCAN+rVV10+SOC single point with density of states (5 atoms, 196 k-points, 1,568-point k-mesh for the density of states): 18 s on 16 vCPUs (AMD EPYC).", "Together these used 20 vCPU-minutes."]}}